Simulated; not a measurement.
{"formula": "TaMoGaC", "space_group": "P-6m2", "property": "optical response and colour of a metal", "method": {"name": "r²SCAN", "program": "dft", "known_error": "In our tests on 21 metals, its reflectance near 633 nm missed the measured one by 4 percentage points in the median, but by 19 to 28 in copper, TiN and AuAl₂, and in an earlier test by 38 in VN."}, "notes": ["The spectrum is that of independent particles, without local fields or spin–orbit coupling. The free electrons' damping isn't calculated, but taken as 0.1 eV. The transitions between bands are smeared by 0.1 eV, and their lifetimes, which would smooth peaks and dips, are left out.", "A reflectance is a flat surface's at normal incidence, and the colour is that of its mirror reflection in daylight. They and ε are means over polarisations. The film is free-standing and has that mean ε, and the sunlight is AM1.5G. The sphere is far smaller than the wavelength, and a value for a range is a mean over photon energy.", "The lowest plasmon is taken as the first energy at which ε₁ rises through zero with an ε₂ under 2, or under 5 if that zero is sharp. The strongest peak of energy loss can lie far higher. Over 8 eV ε₁ often grazes zero, so the plasmon can be many eV wide, and another zero could have counted. Its energy hasn't been tested against measurement."], "values": {"unscreened_plasma_energy_of_free_electrons_eV": 4.58, "least_unscreened_plasma_energy_over_polarisations_eV": 2.39, "polarisation_of_plasmon_and_onset": "across c", "lowest_plasmon_eV": 21.86, "interband_onset_eV": null, "reflectance_percent": {"450 nm": 48, "550 nm": 50, "633 nm": 49, "650 nm": 50}, "permittivity_at_633_nm": {"ε1": 4.1, "ε2": 15}, "interband_ε2": {"0.5 eV": 37, "0.75 eV": 31, "1 eV": 48, "1.25 eV": 42, "1.5 eV": 26, "2 eV": 15, "3 eV": 16, "5 eV": 9.2}, "colour_CIELAB": {"L*": 76, "a*": -2, "b*": 2, "C*": 3}, "sunlight_absorbed_by_an_opaque_piece_percent": 42, "daylight_through_a_10_nm_film_percent": 25, "width_of_hyperbolic_range_eV": 0.0, "absorption_of_a_small_sphere_in_water_um2_per_um3": {"400 to 700 nm": 14, "700 to 1350 nm": 4.7}, "mean_interband_ε2_from_800_to_2500_nm": 37}, "structure": {"cell": {"a": 3.111, "c": 13.142}, "sites": [["Ta", "2g", 0, 0, 0.3367], ["Mo", "2h", "1/3", "2/3", 0.1593], ["Ga", "1a", 0, 0, 0], ["Ga", "1d", "1/3", "2/3", 0.5], ["C", "2i", "2/3", "1/3", 0.244]], "relaxed_in": "r²SCAN", "starting_structure": "a calculated one from the Open Quantum Materials Database"}, "ground_state": {"method": "r²SCAN", "program": "dft", "energy_above_hull_meV_per_atom": 89, "magnetic_order": "none"}, "notes_on_the_results": {"notes": ["The free electrons' plasma energy is 4.58 eV (5.3 across c and 2.4 along c). The plasmon is given for light polarised across c, where the crystal conducts best. That polarisation's ε₁ first rises through zero at 0.82 eV, but with an ε₂ of 31 that is too damped to count as a plasmon. The lowest zero that is sharp, or has little loss, is the plasmon at 21.86 eV.", "Up to 8 eV, the mean ε₂ of the transitions between bands has local peaks of 48 at 1.0 eV, 20 at 2.3 eV and 12 at 5.5 eV. For light polarised across c, the ε₂ of the transitions between bands is already over 1 at 0.3 eV, the lowest energy that is looked at, so no onset is given. A clear window, in which it stays under 1 just above the plasmon, is looked for only where the plasmon lies under 5 eV.", "At 633 nm, by axis, ε is −1.7 + 14i across c and 16 + 16i along c. Depending on the polarisation, it reflects 50% across c and 46% along c, a contrast of 5 points by the unrounded values.", "Between 0.5 and 5 eV, a small sphere of it in water absorbs with its most prominent peak at 4.96 eV, where its cross-section for each volume is 46 μm² per μm³ and ε is 0.64 + 7.8i for the polarisation that absorbs most. The sphere's plasmon needs ε₁ near −3.5 and a small ε₂.", "From 5.53 eV to 6.38 eV, ε₁ is negative for one polarisation and positive for another, and that is the widest of several such stretches. But to count as hyperbolic it has to be larger in size than ε₂ in both, and no such range is 0.05 eV wide. Within that stretch it comes nearest at 6.16 eV, where ε is −1.5 + 9.9i across c and 5.4 + 15i along c."]}, "run_times": {"this_property": ["r²SCAN single point with independent-particle optics (8 atoms, 784 k-points, 101 bands, k·p interpolation between the k-points): 1.7 min on 4 vCPUs (Intel Xeon)."]}}